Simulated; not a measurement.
{"formula": "Ba3P2", "space_group": "I-42d", "property": "Bader charges", "method": {"name": "r²SCAN+rVV10, with Bader's analysis of the density", "program": "our DFT code", "known_error": "In our tests on over 100 crystals, our DFT code's and VASP's mean charges of an element differed by 0.01 e in the median, and by about 0.3 e at most, in perchlorates, where our DFT code's match a calculation with all the electrons."}, "notes": ["A Bader charge is not an oxidation state: in a salt it's usually smaller, and in an alloy it also counts how the atoms share the space.", "Our own script averages the atoms' charges, and gives any maximum of the density on a bond between two like atoms of a non-metal or metalloid to those atoms."], "caution": "The crystal's structure or ground state is in some doubt; see the notes after the results.", "structure": {"cell": {"a": 9.775, "c": 29.275}, "sites": [["Ba", "16e", 0.0633, 0.1862, 0.0653], ["Ba", "16e", 0.0692, 0.188, 0.3909], ["Ba", "16e", 0.0851, 0.1622, 0.7319], ["P", "8c", 0, 0, 0.1652], ["P", "8d", 0.3783, 0.25, 0.125], ["P", "16e", 0.138, 0.2399, 0.2885]], "relaxed_in": "r²SCAN+rVV10", "starting_structure": "a calculated one from the Materials Project"}, "values": {"mean_charges_e": {"Ba": 1.25, "P": -1.88}, "mean_basin_volumes_Å3": {"Ba": 30.7, "P": 41.3}}, "ground_state": {"method": "r²SCAN+rVV10", "program": "our DFT code", "energy_above_hull_meV_per_atom": 0, "magnetic_order": "none"}, "notes_on_the_results": {"notes": ["The remaining notes are on the crystal's structure and ground state.", "Learned potentials relaxed some other structures of this formula and put them higher, and DFT didn't calculate them, so one may still be lower.", "In r²SCAN+rVV10, a gap as narrow as this crystal's is often half the real one, or less."]}, "run_times": {"this_property": ["Our DFT code, r²SCAN+rVV10 single point with Bader charges (40 atoms, 32 k-points): 41 s on 16 vCPUs (AMD EPYC)."]}}